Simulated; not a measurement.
{"formula": "Y3MgAgAu2Al2", "space_group": "Amm2", "property": "plasma frequency and Fermi velocity", "method": {"name": "r²SCAN", "program": "The DFT code and BoltzTraP2 26.3.1", "known_error": "In our tests on 28 metals, its plasma frequencies missed the measured ones by 13% in the median and were mostly too high, most of all in the magnets Fe and FeSn, at 1.7 and 2.6 times the measured."}, "notes": ["BoltzTraP2 interpolated the bands from 472 irreducible k-points. The sums over the Fermi surface are at 300 K, without spin–orbit coupling. The plasma frequency is Drude's, unscreened. All electrons are taken to have one mean free path λ, which isn't calculated. Correlations that make electrons heavier are left out."], "structure": {"cell": {"a": 4.015, "b": 12.808, "c": 7.545}, "sites": [["Y", "2a", 0, 0, 0], ["Y", "4d", 0, 0.2093, 0.3803], ["Mg", "2b", 0.5, 0, 0.3445], ["Ag", "2a", 0, 0, 0.5987], ["Au", "4e", 0.5, 0.1692, 0.0867], ["Al", "4e", 0.5, 0.1229, 0.7135]], "relaxed_in": "r²SCAN", "starting_structure": "a calculated one from the Open Quantum Materials Database"}, "values": {"plasma_frequency_eV": 3.76, "rms_fermi_velocity_1e5_m_per_s": 4.6, "resistivity_times_mean_free_path_1e-16_ohm_m2": 17.6, "lowest_plasma_frequency_eV": 2.4, "highest_plasma_frequency_eV": 5.43, "resistivity_times_mean_free_path_along_best_axis_1e-16_ohm_m2": 8.83, "resistivity_times_mean_free_path_along_worst_axis_1e-16_ohm_m2": 39.3}, "ground_state": {"method": "r²SCAN", "program": "dft", "energy_above_hull_meV_per_atom": 13, "magnetic_order": "none"}, "notes_on_the_results": {"notes": ["The plasma frequency is 5.43 eV along a, 2.69 along c and 2.40 along b, with a root mean square of 3.76. On their own k-mesh, these sums have 0.55 states per eV and atom at the Fermi level.", "The resistivity times λ is 8.83 × 10⁻¹⁶ Ω m² along a, 31.2 along c and 39.3 along b, with a harmonic mean of 17.6."]}, "run_times": {"this_property": ["r²SCAN single point with band energies (9 atoms, 224 k-points, bands at 81 k-points): 24 s on 4 vCPUs (AMD EPYC).", "r²SCAN single point with band energies, 4 runs (9 atoms, 224 k-points): from 13 s (bands at 189 k-points) to 18 s (bands at 320 k-points) on 16 vCPUs (AMD EPYC), summing to 62 s.", "BoltzTraP2, band interpolation and Boltzmann transport, 3 runs (9 atoms, 6 bands): from 4 s (81 irreducible k-points) to 5 s (472 irreducible k-points) on 4 vCPUs (AMD EPYC), summing to 14 s.", "Together these used 19 vCPU-minutes."]}}